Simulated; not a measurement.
{"formula": "BiPd2Te2", "space_group": "P6_3/mmc", "property": "plasma frequency and Fermi velocity", "method": {"name": "r²SCAN+rVV10", "program": "The DFT code and BoltzTraP2 26.3.1", "known_error": "In our tests on 28 metals, its plasma frequencies missed the measured ones by 13% in the median and were mostly too high, most of all in the magnets Fe and FeSn, at 1.7 and 2.6 times the measured."}, "notes": ["BoltzTraP2 interpolated the bands from 3069 irreducible k-points. The sums over the Fermi surface are at 300 K, without spin–orbit coupling. The plasma frequency is Drude's, unscreened. All electrons are taken to have one mean free path λ, which isn't calculated. Correlations that make electrons heavier are left out."], "values": {"plasma_frequency_eV": 4.64, "rms_fermi_velocity_1e5_m_per_s": 6.57, "resistivity_times_mean_free_path_1e-16_ohm_m2": 15.5, "lowest_plasma_frequency_eV": 4.4, "highest_plasma_frequency_eV": 4.76, "resistivity_times_mean_free_path_along_best_axis_1e-16_ohm_m2": 14.9, "resistivity_times_mean_free_path_along_worst_axis_1e-16_ohm_m2": 16.8}, "structure": {"cell": {"a": 4.19, "c": 15.664}, "sites": [["Bi", "2c", "1/3", "2/3", 0.25], ["Pd", "4e", 0, 0, 0.1571], ["Te", "4f", "1/3", "2/3", 0.5794]], "relaxed_in": "r²SCAN+rVV10", "starting_structure": "a calculated one from the Alexandria database"}, "ground_state": {"method": "r²SCAN+rVV10", "program": "dft", "energy_above_hull_meV_per_atom": 30, "magnetic_order": "none"}, "notes_on_the_results": {"notes": ["The plasma frequency is 4.76 eV in the ab plane and 4.40 along c, with a root mean square of 4.64. On their own k-mesh, these sums have 0.45 states per eV and atom at the Fermi level.", "The resistivity times λ is 14.9 × 10⁻¹⁶ Ω m² in the ab plane and 16.8 along c, with a harmonic mean of 15.5."]}, "run_times": {"this_property": ["r²SCAN+rVV10 single point with band energies (10 atoms, 300 k-points, bands at 32 k-points): 18 s on 4 vCPUs (AMD EPYC).", "r²SCAN+rVV10 single point with band energies, 13 runs (10 atoms, 300 k-points): from 11 s (bands at 90 k-points) to 37 s (bands at 1,023 k-points) on 16 vCPUs, summing to 5.6 min.", "BoltzTraP2, band interpolation and Boltzmann transport, 6 runs (10 atoms, 11 bands): from 6 s (32 irreducible k-points) to 2.4 min (3,069 irreducible k-points) on 4 vCPUs (AMD EPYC), summing to 3.4 min.", "Together these used 1.7 vCPU-hours."]}}